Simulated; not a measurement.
{"material": "ZrO2 with Ga on 3.12% of the cation sites and Nb on 3.12% of the cation sites, stress-free", "wanted": "its permittivity, stiffness and piezoelectric constants", "series": ["Fluorite oxides with 1 Ga on cation sites and 1 Nb on cation sites, in a cell of 32 formula units, stress-free: the host changes", "ZrO2 with 1 X on cation sites and 1 Nb on cation sites, in a cell of 32 formula units, stress-free: the element X changes", "ZrO2 with 1 Ga on cation sites and 1 X on cation sites, in a cell of 32 formula units, stress-free: the element X changes", "ZrO2 with n Ga on cation sites and n Nb on cation sites, in a cell of 32 formula units, stress-free: the number n changes"], "method": "Plane-wave PAW DFT in our DFT code, at 0 K, in a neutral periodic cell of 32 formula units, Zr30GaNbO64, with a smooth cutoff centred at 570 eV (510 in HSE06). Structures were searched with the learned potential PET-MAD, and relaxed on the forces of r²SCAN+rVV10. The cations are in one fixed quasi-random arrangement. The search for the tetragonal phase leans against forms in which Hf and Zr lose their eighth bond, so such a form can lie lower. The cell's edges are relaxed and its angles held, but for the monoclinic one. Values in r²SCAN, PBEsol, LDA and HSE06 are each relaxed again in that functional, on its own lattice. Gaps are between the last filled and the first empty level on four k-points that include Γ, after a search for lower electronic states. Optical permittivities and Born charges are by perturbation theory, on k-points that our DFT code refines. The ions' harmonic response, the stiffness and the Berry phases are by finite differences on the k-point (¼, ¼, ¼), and in HSE06 on those four points.", "definitions": "Permittivities are relative and at fixed strain, stiffnesses are at fixed field, and piezoelectric constants are the proper ones. All are those of one domain, with no part from moving walls, hopping defects or a change of phase. Axes 1, 2 and 3 are x, y and z, which lie along or near each cell's a, b and c. In the polar phase a is the long axis, and c points along the polarisation as counted from the fluorite structure. The tetragonal phase has a cell like the fluorite's, and its fourfold axis is that of its largest shift, which is usually a. d33f is along c, with the plane across it clamped. A mean is a third of the trace. The effective polar frequency is that at which one vibration with all the Born charges' strength would give the ions' part of the permittivity. The shifts are means along axis 3, for a field or a strain along it, and linearity is tested only there. Coordinations are Hoppe's effective ones.", "known_errors": ["Mean errors of r²SCAN+rVV10 against measurements at room temperature, with marks that were set beforehand: monoclinic and polar fluorites' static permittivity, 17% on 4 values (mark 25%); bulk yttria-stabilised zirconia's static permittivity, 21% on 4 values (mark 20%) and 44% on 1 change with doping, which misses; doped tetragonal and cubic films' static permittivity, 41% on 6 values (mark 25%), which misses; yttria-stabilised zirconia's optical permittivity, 9% on 1 value (mark 10%).", "For HfO2 and its alloys alone, the sizes were off by these amounts: static permittivity −31 to +145% (8 values).", "For ZrO2 and its alloys alone, the sizes were off by these amounts: static permittivity −11 to +27% (6 values); optical permittivity +9% (1 value).", "Laboratories differ by up to about half on these permittivities. Stiffnesses, piezoelectric constants, strained films and uncompensated vacancies weren't checked against measurements.", "Against denser k-meshes, in one or two doped cells, the semilocal permittivities, stiffnesses and e33 moved by 0.2% at most, and the shears' e by under 2%, but the one k-point splits tetragonal HfO2's two equal principal values by up to 6%.", "In 16 polar cells VASP, along our DFT code's patterns of shifts, differed on average by 2.9% in the ions' part of ε33, 3.7% in e33 and 0.6% in C33.", "In 3 doped hafnias, the standard deviation between two or three quasi-random arrangements was 0 to 2% in the monoclinic phase's mean static permittivity, 1 to 5% in the polar one's, 18 to 39% in the tetragonal one's and 7 to 43% in e33.", "In 5 doped zirconias, the standard deviation between two or three quasi-random arrangements was 0 to 1% in the monoclinic phase's mean static permittivity, 1 to 10% in the polar one's, 2 to 7% in the tetragonal one's and 3 to 32% in e33."], "phases": {"polar orthorhombic (Pca2₁)": {"mean_static_permittivity": {"r²SCAN+rVV10": 25.9, "r²SCAN": 26.9, "PBEsol": 27.3, "LDA": 25.4, "HSE06": 25.9}, "static_permittivity_11_22_33": {"r²SCAN+rVV10": [21.6, 27.9, 28.4], "r²SCAN": [21.9, 29.2, 29.6], "PBEsol": [22.9, 29.9, 29.0], "LDA": [21.6, 27.6, 26.9], "HSE06": [21.1, 28.1, 28.5]}, "mean_optical_permittivity": {"r²SCAN+rVV10": 5.09, "r²SCAN": 5.06, "PBEsol": 5.55, "LDA": 5.54, "HSE06": 4.7}, "e33_C_per_m2": {"r²SCAN+rVV10": -1.8, "r²SCAN": -1.66, "PBEsol": -1.68, "LDA": -1.88, "HSE06": -1.58}, "e31_C_per_m2": {"r²SCAN+rVV10": -2.17, "r²SCAN": -2.5, "PBEsol": -2.0, "LDA": -1.56, "HSE06": -2.6}, "e32_C_per_m2": {"r²SCAN+rVV10": -2.14, "r²SCAN": -2.14, "PBEsol": -1.99, "LDA": -1.89, "HSE06": -2.03}, "e15_C_per_m2": {"r²SCAN+rVV10": -0.32, "r²SCAN": -0.39, "PBEsol": -0.32, "LDA": -0.23, "HSE06": -0.43}, "e24_C_per_m2": {"r²SCAN+rVV10": 0.79, "r²SCAN": 0.81, "PBEsol": 0.84, "LDA": 0.84, "HSE06": 0.7}, "d33_pm_per_V": {"r²SCAN+rVV10": -2.6, "r²SCAN": -1.9, "PBEsol": -2.4, "LDA": -3.4, "HSE06": -1.7}, "d31_pm_per_V": {"r²SCAN+rVV10": -4.2, "r²SCAN": -6.2, "PBEsol": -3.9, "LDA": -1.8, "HSE06": -6.9}, "d32_pm_per_V": {"r²SCAN+rVV10": -3.4, "r²SCAN": -3.1, "PBEsol": -3.2, "LDA": -3.1, "HSE06": -2.6}, "d15_pm_per_V": {"r²SCAN+rVV10": -3.9, "r²SCAN": -5.2, "PBEsol": -4.1, "LDA": -2.7, "HSE06": -5.8}, "d24_pm_per_V": {"r²SCAN+rVV10": 9.7, "r²SCAN": 10.0, "PBEsol": 11.0, "LDA": 10.3, "HSE06": 8.4}, "d33f_pm_per_V": {"r²SCAN+rVV10": -4.81, "r²SCAN": -4.38, "PBEsol": -4.63, "LDA": -5.04, "HSE06": -4.03}, "C11_C22_C33_GPa": {"r²SCAN+rVV10": [347, 376, 375], "r²SCAN": [319, 376, 379], "PBEsol": [340, 365, 363], "LDA": [382, 384, 373], "HSE06": [312, 392, 394]}, "C23_C13_C12_GPa": {"r²SCAN+rVV10": [122, 100, 130], "r²SCAN": [123, 91, 118], "PBEsol": [122, 103, 131], "LDA": [129, 121, 154], "HSE06": [127, 87, 116]}, "C44_C55_C66_GPa": {"r²SCAN+rVV10": [83, 83, 118], "r²SCAN": [81, 76, 112], "PBEsol": [77, 79, 113], "LDA": [82, 88, 123], "HSE06": [84, 74, 113]}, "Hill_bulk_and_shear_moduli_GPa": {"r²SCAN+rVV10": [200, 105], "r²SCAN": [192, 101], "PBEsol": [198, 99], "LDA": [216, 106], "HSE06": [193, 102]}, "gap_eV": {"r²SCAN+rVV10": 3.54, "r²SCAN": 3.56, "PBEsol": 3.12, "LDA": 3.13, "HSE06": 4.77}, "lattice_constants_A": {"r²SCAN+rVV10": [5.271, 5.048, 5.073], "r²SCAN": [5.289, 5.06, 5.087], "PBEsol": [5.257, 5.039, 5.062], "LDA": [5.211, 5.004, 5.022], "HSE06": [5.273, 5.045, 5.073]}, "what_explains_them_in_r²SCAN+rVV10": {"volume_per_cation_site_A3": 33.75, "density_g_per_cm3": 6.033, "by_element": {"Ga": {"coordination": 5.4, "bond_A": 2.017, "bader_charge_e": 2.01, "mean_born_charge_e": 3.69, "shift_against_O_pm_per_MV_per_cm": 0.65, "shift_against_O_pm_per_percent_of_strain": -0.71}, "Zr": {"coordination": 6.7, "bond_A": 2.143, "bader_charge_e": 2.69, "mean_born_charge_e": 5.38, "shift_against_O_pm_per_MV_per_cm": 0.96, "shift_against_O_pm_per_percent_of_strain": -1.28}, "Nb": {"coordination": 6.4, "bond_A": 2.039, "bader_charge_e": 2.88, "mean_born_charge_e": 6.3, "shift_against_O_pm_per_MV_per_cm": 1.01, "shift_against_O_pm_per_percent_of_strain": -1.31}, "O": {"coordination": 3.3, "bond_A": 2.134, "bader_charge_e": -1.34, "mean_born_charge_e": -2.68}}, "largest_shear_stress_that_the_held_shape_leaves_GPa": 0.7, "anions'_mean_polar_shift_A": 0.274, "effective_polar_frequency_per_cm": 301, "ions'_part_of_the_permittivity_33": {"linear": 23.3, "between fields of ±1 MV/cm": 23.4}, "with_the_ions_clamped": {"e33_C_per_m2": 0.65, "C33_GPa": 428}, "ions'_part_of_e33_C_per_m2": {"linear": -2.46, "between strains of ±0.5%": -2.46}}}, "tetragonal (P4₂/nmc)": {"mean_static_permittivity": {"r²SCAN+rVV10": 50.5, "r²SCAN": 58.3, "PBEsol": 54.3, "LDA": 41.0, "HSE06": 55.4}, "static_permittivity's_principal_values": {"r²SCAN+rVV10": [18.4, 65.9, 67.1], "r²SCAN": [18.2, 76.9, 79.8], "PBEsol": [19.8, 70.0, 73.1], "LDA": [20.8, 48.6, 53.4], "HSE06": [18.5, 72.4, 75.4]}, "mean_optical_permittivity": {"r²SCAN+rVV10": 5.11, "r²SCAN": 5.08, "PBEsol": 5.59, "LDA": 5.61, "HSE06": 4.74}, "Hill_bulk_and_shear_moduli_GPa": {"r²SCAN+rVV10": [191, 67]}, "gap_eV": {"r²SCAN+rVV10": 3.76, "r²SCAN": 3.78, "PBEsol": 3.34, "LDA": 3.28, "HSE06": 5.01}, "lattice_constants_A": {"r²SCAN+rVV10": [5.206, 5.072, 5.075], "r²SCAN": [5.232, 5.083, 5.085], "PBEsol": [5.183, 5.06, 5.064], "LDA": [5.109, 5.022, 5.029], "HSE06": [5.211, 5.066, 5.068]}, "share_of_Hf_and_Zr_with_eight_bonds_of_those_that_vacancies_allow": {"r²SCAN+rVV10": 1.0, "r²SCAN": 1.0, "PBEsol": 1.0, "LDA": 1.0, "HSE06": 1.0}, "what_explains_them_in_r²SCAN+rVV10": {"volume_per_cation_site_A3": 33.5, "density_g_per_cm3": 6.078, "by_element": {"Ga": {"coordination": 4.0, "bond_A": 1.898, "bader_charge_e": 1.99, "mean_born_charge_e": 3.35, "shift_against_O_pm_per_MV_per_cm": 1.81}, "Zr": {"coordination": 6.6, "bond_A": 2.149, "bader_charge_e": 2.7, "mean_born_charge_e": 5.44, "shift_against_O_pm_per_MV_per_cm": 2.43}, "Nb": {"coordination": 4.5, "bond_A": 1.94, "bader_charge_e": 2.85, "mean_born_charge_e": 6.21, "shift_against_O_pm_per_MV_per_cm": 3.64}, "O": {"coordination": 3.2, "bond_A": 2.133, "bader_charge_e": -1.34, "mean_born_charge_e": -2.7}}, "largest_shear_stress_that_the_held_shape_leaves_GPa": 0.2, "anions'_mean_tetragonal_shift_along_a_b_c_A": [0.28, 0.01, 0.05], "effective_polar_frequency_per_cm": 205, "ions'_part_of_the_permittivity_33": {"linear": 60.6, "between fields of ±1 MV/cm": 60.7}}}, "monoclinic (P2₁/c)": {"mean_static_permittivity": {"r²SCAN+rVV10": 20.3, "r²SCAN": 20.6, "PBEsol": 21.1, "LDA": 20.0, "HSE06": 19.8}, "static_permittivity's_principal_values": {"r²SCAN+rVV10": [16.5, 21.3, 23.0], "r²SCAN": [17.0, 21.5, 23.3], "PBEsol": [17.3, 22.0, 24.0], "LDA": [16.3, 20.8, 22.8], "HSE06": [16.7, 20.5, 22.3]}, "mean_optical_permittivity": {"r²SCAN+rVV10": 4.92, "r²SCAN": 4.89, "PBEsol": 5.35, "LDA": 5.34, "HSE06": 4.54}, "Hill_bulk_and_shear_moduli_GPa": {"r²SCAN+rVV10": [169, 89]}, "gap_eV": {"r²SCAN+rVV10": 3.52, "r²SCAN": 3.49, "PBEsol": 3.08, "LDA": 3.12, "HSE06": 4.67}, "lattice_constants_A": {"r²SCAN+rVV10": [5.295, 5.117, 5.207], "r²SCAN": [5.335, 5.141, 5.199], "PBEsol": [5.296, 5.115, 5.189], "LDA": [5.239, 5.072, 5.161], "HSE06": [5.326, 5.136, 5.174]}, "what_explains_them_in_r²SCAN+rVV10": {"angles_deg": [90.0, 90.0, 99.0], "volume_per_cation_site_A3": 34.84, "density_g_per_cm3": 5.844, "by_element": {"Ga": {"coordination": 5.7, "bond_A": 2.024, "bader_charge_e": 2.02, "mean_born_charge_e": 3.72, "shift_against_O_pm_per_MV_per_cm": 0.83}, "Zr": {"coordination": 6.7, "bond_A": 2.139, "bader_charge_e": 2.68, "mean_born_charge_e": 5.31, "shift_against_O_pm_per_MV_per_cm": 0.57}, "Nb": {"coordination": 6.4, "bond_A": 2.038, "bader_charge_e": 2.87, "mean_born_charge_e": 6.22, "shift_against_O_pm_per_MV_per_cm": 0.65}, "O": {"coordination": 3.4, "bond_A": 2.133, "bader_charge_e": -1.33, "mean_born_charge_e": -2.64}}, "largest_shear_stress_that_the_held_shape_leaves_GPa": 0.4, "effective_polar_frequency_per_cm": 345, "ions'_part_of_the_permittivity_33": {"linear": 16.2, "between fields of ±1 MV/cm": 16.2}}}}, "changes": {"from": "ZrO2, stress-free", "the polar phase's mean static permittivity": {"r²SCAN+rVV10": 0.9, "r²SCAN": 1.1, "PBEsol": 0.9, "LDA": 0.9, "HSE06": 1.1, "methods_agree_on_the_sign": "yes"}, "the polar phase's e33, in C/m²": {"r²SCAN+rVV10": -0.14, "r²SCAN": -0.18, "PBEsol": -0.12, "LDA": -0.1, "HSE06": -0.17, "methods_agree_on_the_sign": "yes"}, "the polar phase's d33 with its plane clamped, in pm/V": {"r²SCAN+rVV10": -0.38, "r²SCAN": -0.48, "PBEsol": -0.34, "LDA": -0.28, "HSE06": -0.47, "methods_agree_on_the_sign": "yes"}, "the tetragonal phase's mean static permittivity": {"r²SCAN+rVV10": 1.8, "r²SCAN": 1.5, "PBEsol": 2.8, "LDA": 0.8, "HSE06": 3.1, "methods_agree_on_the_sign": "yes"}, "the monoclinic phase's mean static permittivity": {"r²SCAN+rVV10": 0.5, "r²SCAN": 0.5, "PBEsol": 0.5, "LDA": 0.5, "HSE06": 0.6, "methods_agree_on_the_sign": "yes"}}, "r²SCAN+rVV10_structure_of_the_polar_phase": {"cell_A": [[10.542, 0.0, 0.0], [0.0, 10.096, 0.0], [0.0, 0.0, 10.146]], "fractional_positions": {"Ga": "0.9770 0.0030 0.9897", "Zr": "0.9840 0.9904 0.5017; 0.0139 0.7627 0.7560; 0.0164 0.7620 0.2475; 0.9855 0.4910 0.9996; 0.9871 0.4926 0.4985; 0.0147 0.2561 0.7482; 0.0160 0.2526 0.2459; 0.7644 0.9906 0.7509; 0.7704 0.9934 0.2464; 0.7400 0.7606 0.0023; 0.7346 0.7591 0.4994; 0.7671 0.4912 0.2504; 0.7341 0.2568 0.0008; 0.7366 0.2585 0.4994; 0.4874 0.9905 0.9996; 0.4848 0.9919 0.5008; 0.5112 0.7575 0.7479; 0.5171 0.7576 0.2506; 0.4843 0.4910 0.0024; 0.4839 0.4930 0.4994; 0.5148 0.2585 0.7513; 0.5157 0.2584 0.2517; 0.2628 0.9915 0.7541; 0.2671 0.9896 0.2509; 0.2351 0.7590 0.0027; 0.2320 0.7579 0.5023; 0.2642 0.4913 0.7514; 0.2636 0.4902 0.2500; 0.2329 0.2521 0.0001; 0.2351 0.2572 0.4997", "Nb": "0.7662 0.4920 0.7502", "O": "0.8607 0.8515 0.8686; 0.8830 0.8546 0.6224; 0.8654 0.8553 0.3712; 0.8956 0.8650 0.1165; 0.9284 0.5865 0.8157; 0.8122 0.5872 0.5784; 0.9321 0.5922 0.3235; 0.8195 0.5928 0.0725; 0.8578 0.3614 0.8689; 0.8848 0.3588 0.6249; 0.8659 0.3557 0.3733; 0.8856 0.3559 0.1212; 0.9314 0.0914 0.8221; 0.8165 0.0913 0.5731; 0.9338 0.0908 0.3250; 0.8193 0.0925 0.0685; 0.6146 0.8855 0.8738; 0.6336 0.8940 0.6245; 0.6165 0.8936 0.3747; 0.6403 0.8924 0.1243; 0.6864 0.6467 0.8143; 0.5650 0.6617 0.5680; 0.6838 0.6577 0.3217; 0.5701 0.6584 0.0685; 0.6173 0.3970 0.8724; 0.6409 0.3978 0.6292; 0.6158 0.3936 0.3771; 0.6349 0.3934 0.1252; 0.6803 0.1571 0.8228; 0.5666 0.1629 0.5697; 0.6858 0.1602 0.3192; 0.5678 0.1587 0.0714; 0.3633 0.8561 0.8750; 0.3829 0.8563 0.6262; 0.3660 0.8542 0.3760; 0.3930 0.8565 0.1241; 0.4324 0.5911 0.8218; 0.3167 0.5913 0.5729; 0.4333 0.5892 0.3198; 0.3178 0.5897 0.0724; 0.3651 0.3556 0.8755; 0.3864 0.3576 0.6252; 0.3650 0.3566 0.3755; 0.3847 0.3539 0.1254; 0.4336 0.0896 0.8201; 0.3160 0.0893 0.5713; 0.4358 0.0904 0.3222; 0.3194 0.0874 0.0695; 0.1075 0.8993 0.8884; 0.1321 0.8932 0.6316; 0.1152 0.8937 0.3801; 0.1499 0.8773 0.1379; 0.1794 0.6605 0.8216; 0.0642 0.6598 0.5736; 0.1815 0.6551 0.3264; 0.0680 0.6535 0.0720; 0.1124 0.3923 0.8732; 0.1360 0.3937 0.6232; 0.1141 0.3906 0.3729; 0.1348 0.3881 0.1227; 0.1843 0.1621 0.8169; 0.0661 0.1592 0.5706; 0.1847 0.1584 0.3199; 0.0678 0.1470 0.0691"}}, "run_times": ["one phase's search with PET-MAD, and its r²SCAN+rVV10 relaxations in our DFT code, 6 runs (96 atoms): 99 to 248 s each on 8 vCPUs (AMD EPYC).", "r²SCAN+rVV10 relaxations and responses to fields and strains, for 3 phases, in our DFT code (96 atoms): 2,561 s on 16 vCPUs (AMD EPYC).", "the phases relaxed again in r²SCAN, in our DFT code, with steps from PET-MAD (96 atoms): 160 s on 8 vCPUs (AMD EPYC).", "r²SCAN relaxations and responses to fields and strains, for 3 phases, in our DFT code (96 atoms): 1,350 s on 16 vCPUs (AMD EPYC).", "the phases relaxed again in PBEsol, in our DFT code, with steps from PET-MAD (96 atoms): 84 s on 8 vCPUs (AMD EPYC).", "PBEsol relaxations and responses to fields and strains, for 3 phases, in our DFT code (96 atoms): 976 s on 16 vCPUs (AMD EPYC).", "the phases relaxed again in LDA, in our DFT code, with steps from PET-MAD (96 atoms): 141 s on 8 vCPUs (AMD EPYC).", "LDA relaxations and responses to fields and strains, for 3 phases, in our DFT code (96 atoms): 726 s on 16 vCPUs (AMD EPYC).", "HSE06 relaxations and responses to fields and strains, for 3 phases, in our DFT code (96 atoms): 340 s on one H200."]}